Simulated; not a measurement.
{"formula": "BiAlO3", "space_group": "P4mm", "property": "refractive index and optical absorption", "method": {"name": "r²SCAN with spin–orbit coupling, by independent particles, with the shift that would give HSE06's gap without the coupling, and without excitons, local fields or phonons", "program": "dft", "known_error": "In our tests it missed 15 measured gaps of compounds of Tl, Pb or Bi by 0.4 eV on average, mostly too low, and eight refractive indices were 4% too high."}, "notes": ["Each transition is smeared by 0.1 eV, which limits how well an onset is placed.", "The remaining notes are on the crystal's structure and ground state.", "With spin–orbit coupling a gap in r²SCAN is usually too narrow, so it needn't be nearer the real one than the gap without."], "caution": "The crystal's structure or ground state is in some doubt; see the notes after the results.", "values": {"refractive_index_at_long_wavelengths": 2.32, "electronic_permittivity": 5.38, "refractive_index_at_589_nm": 2.43, "refractive_index_at_589_nm_by_polarisation": {"across c": 2.52, "along c": 2.24}, "birefringence_at_long_wavelengths": 0.216, "birefringence_at_589_nm": 0.275, "abbe_number": 15, "onset_of_direct_absorption_at_1_per_μm_eV": 3.13, "onset_above_band_gap_eV": 0.51, "onset_of_direct_absorption_at_10_per_μm_eV": 4.02, "direct_absorption_at_589_nm_per_μm": 0, "efficiency_of_an_ideal_solar_cell_0.5_μm_thick_by_direct_absorption_percent": 2.5}, "structure": {"cell": {"a": 3.624, "c": 4.497}, "sites": [["Bi", "1a", 0, 0, 0], ["Al", "1b", 0.5, 0.5, 0.4384], ["O", "1b", 0.5, 0.5, 0.8315], ["O", "2c", 0.5, 0, 0.3231]], "relaxed_in": "r²SCAN", "starting_structure": "a calculated one from the Open Quantum Materials Database"}, "ground_state": {"method": "r²SCAN", "program": "dft", "energy_above_hull_meV_per_atom": 54, "magnetic_order": "none"}, "notes_on_the_results": {"notes": ["Every transition is moved up by 0.56 eV, which without the coupling would make the least direct gap 3.55 eV, as in HSE06. The coupling narrows r²SCAN's least direct gap by 0.43 eV, to 2.57 eV, which the shift makes 3.12 eV. It narrows r²SCAN's band gap by 0.34 eV, and the same change turns the 2.95 eV in HSE06 into 2.62 eV.", "Some polarisation reaches 1 per μm at 3.12 eV, and at 3.78 eV all of them do, a spread of 0.66 eV. By axis, it is first reached at 3.12 eV across c and 3.78 eV along c.", "Up to 10 eV, the mean ε₂, smoothed, has peaks of 8.5 at 4.8 eV, 6.5 at 5.8 eV and 6.4 at 7.5 eV.", "Sunlight (AM1.5G) offers 4.9 mA/cm² above the band gap of 2.62 eV, of which a film 500 nm thick on a mirror, with no reflection at its front, absorbs 1.2 by direct transitions. With only the radiative loss of a perfect absorber with that gap, a film's efficiency would be 2.5%. With so indirect a gap a real film also absorbs with a phonon's help, as silicon does, and could be far more efficient.", "Without the coupling, by the same functional and shift, absorption would reach 1 per μm at 3.57 eV, which is 0.62 eV above its band gap of 2.95 eV; the spread between polarisations would be 1.10 eV; the index at 589 nm would be 2.33; the Abbe number would be 21.4; a film's efficiency would be 0.8%.", "The remaining notes are on the crystal's structure and ground state.", "Another structure of this formula, one built by analogy with a form of BiGaO₃, in space group Pcca, lies 8 meV per atom below the crystal.", "Without spin–orbit coupling, a wide gap in r²SCAN of an oxide of Bi is typically within about 10% of the measured edge of absorption."]}, "run_times": {"this_property": ["r²SCAN single point, 2 runs (5 atoms): 4 s (150 k-points) and 7 s (600 k-points) on 4 vCPUs (AMD EPYC).", "HSE06 single point with band energies (5 atoms, 245 k-points, bands at 3 k-points): 14 s on 16 vCPUs (AMD EPYC).", "r²SCAN+SOC single point with band energies (5 atoms, 150 k-points, with a search for the band edges over many further k-points): 10 s on 4 vCPUs (AMD EPYC).", "r²SCAN+SOC single point with independent-particle optics (5 atoms, 256 k-points, 55,296-point k-mesh for the optics, 30 empty bands): 11 min on 16 vCPUs (AMD EPYC).", "r²SCAN single point with independent-particle optics (5 atoms, 256 k-points, 55,296-point k-mesh for the optics, 15 empty bands): 1.9 min on 16 vCPUs (AMD EPYC).", "r²SCAN single point with independent-particle optics (5 atoms, 256 k-points, 15 empty bands): 16 s on 4 vCPUs (AMD EPYC).", "Together these used 3.5 vCPU-hours."]}}